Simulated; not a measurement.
{"molecule": "GaMe2(GeH3)", "what": "The cross section and rate for the ionisation of (germyl)dimethylgallium by electrons, with its polarisability, in the gas", "formula": "C2H9GaGe", "ligands": {"Me": "methyl", "GeH3": "germyl"}, "about": "Each species is calculated as one molecule in vacuum, in its lowest form found. Molecules are chosen to fill series, and some have never been made.", "series": ["The ions of MMe2(GeH3), in the gas", "The ions of GaMe2X, in the gas"], "method": {"structure": "The lowest form found of the neutral, a singlet, from starts that the learned potential OrbMol-v2 proposed. It was relaxed in ωB97X-D3(BJ), in PySCF.", "cross_section": "The binary-encounter-Bethe (BEB) model of Kim and Rudd (Phys. Rev. A 50, 3954), a formula with no fitted constant, on the binding and kinetic energies of Hartree–Fock orbitals from PySCF 2.15.1. Those are in def2-TZVP. The level with the largest share (97%) of the orbital that ωB97X-D3(BJ)'s ion lacks is moved to ωB97M-V's vertical ionisation energy, as is any that lies above that, and the others keep Hartree–Fock's energies, which are often too deep. The rates depend strongly on those levels, so they're rougher than the peak. It's the total over all the ions that a collision gives, but leaves out excitation followed by autoionisation. Orbitals of like energies are listed together. Atoms beyond Ne have that basis uncontracted, and SBKJC core potentials, after Huo and Kim (Chem. Phys. Lett. 319, 576). Ionisation from those cores is left out.", "on_G₀W₀'s_levels": "The same sum, on ωB97X-D3(BJ)'s orbitals in that basis, with their binding energies from PySCF's G₀W₀ (density-fitted, by analytic continuation), and with no level moved. Each estimates a band of the photoelectron spectrum, without spin–orbit coupling, though beyond about 20 eV a real band often breaks up into satellites. Levels that DFT puts deeper than 40 eV only keep DFT's energies, and are marked so. A level's make-up is Löwdin's, in the free atoms' orbitals.", "dipole_and_polarisability": "ωB97M-V without its VV10 term, in PySCF, with all electrons in x2c-TZVPPall and diffuse functions. The polarisability is the electronic part alone, from the dipole in small static fields."}, "checks_against_measurements": ["On 13 measured peak cross sections of main-group molecules (etchants, CO2 and halides of Si, Ga, Ge and Sn), BEB on Hartree–Fock's levels is off by a mean of 1.54 Å² (20.6%), and it misses the limits that were set beforehand (20% in values, 50% in their differences, and 85% of those with the right sign). Its mean signed error is -9.8%, and its largest is 3.71 Å². Its differences between related molecules are 38% off, and 10 of the 11 that are clearly not zero have the right sign. On those 13, BEB on G₀W₀'s levels is off by 22.7%, and misses the limits too. On 7 more (alcohols, oxides of nitrogen and C2H2), which are too few to judge, the two are off by 12.5% and 20.6%, or 16.1% and 19.5% with a rough value for SiMe4.", "The rates, and the cross sections away from the peak, aren't checked.", "On 240 measured photoelectron bands up to 20 eV, of 50 small closed-shell molecules with no metal (matched in order), G₀W₀ is off by a mean of 0.24 eV (1.6%) and at most 1.0 eV, which passes the limit of 3% that was set beforehand. On 58 measured first bands of closed shells, many with heavy atoms, G₀W₀ is off by a mean of 0.15 eV (1.3%) and at most 0.5 eV, which passes the limit of 3% that was set beforehand. Radicals' aren't checked.", "On 16 measured polarisabilities (of hydrides, halides, three metallocenes and OsO4), ωB97M-V is off by a mean of 0.31 Å³ (3.6%), which passes the limit of 6% that was set beforehand, as do its trends. It had no case like this one, so this counts as unchecked."], "vertical_ionisation_energy_eV": {"ωB97M-V": 9.03, "PBE0-D3(BJ)": 8.89, "r²SCAN-D4": 8.8, "B2GP-PLYP-D3(BJ)": 9.01, "CCSD(T)": 9.14}, "Hartree–Fock_orbitals_[binding_eV,kinetic_eV,electrons]": [[9.5, 22.7, 2, "moved to the ionisation energy"], [10.6, 33.7, 2], [12.3, 13.7, 4], [14.7, 25.0, 8], [15.0, 25.3, 2], [19.7, 9.8, 2], [25.0, 37.0, 4], [31.6, 349.1, 10], [122.8, 166.8, 6], [178.8, 88.6, 2], [304.9, 435.9, 4]], "BEB_cross_section_Å²": {"10 eV": 0.2, "12 eV": 0.766, "15 eV": 2.31, "20 eV": 5.73, "30 eV": 10.2, "50 eV": 13.3, "70 eV": 13.7, "100 eV": 13.1, "200 eV": 10.1, "500 eV": 5.97, "1000 eV": 3.66}, "its_peak": {"eV": 66, "Å²": 13.8}, "BEB_rate_coefficient_for_Maxwellian_electrons_m³_per_s": {"kT = 2 eV": {"value": 4.4e-16, "with_the_methods'_highest_and_lowest_ionisation_energies": [4.2e-16, 4.9e-16]}, "kT = 3 eV": {"value": 3.3e-15, "with_the_methods'_highest_and_lowest_ionisation_energies": [3.3e-15, 3.5e-15]}, "kT = 5 eV": {"value": 2.1e-14, "with_the_methods'_highest_and_lowest_ionisation_energies": [2.1e-14, 2.1e-14]}, "kT = 10 eV": {"value": 1e-13, "with_the_methods'_highest_and_lowest_ionisation_energies": [1e-13, 1e-13]}}, "on_G₀W₀'s_levels": {"G₀W₀_levels_[binding_eV,kinetic_eV,electrons,make-up]": [[9.2, 24.7, 2, "39% Ge 4p, 20% C 2p"], [10.1, 36.0, 2, "70% C 2p"], [11.8, 13.9, 4, "56% H 1s, 40% Ge 4p"], [13.9, 26.6, 6, "58% C 2p, 37% H 1s"], [14.0, 25.1, 4, "51% C 2p, 24% H 1s"], [17.9, 10.9, 2, "51% Ge 4s, 34% H 1s"], [21.9, 47.2, 4, "48% C 2s, 36% H 1s"], [25.7, 346.6, 10, "98% Ga 3d"], [105.0, 165.7, 6, "100% Ga 3p", "DFT's"], [155.8, 87.9, 2, "99% Ga 3s", "DFT's"], [279.1, 435.5, 4, "99% C 1s", "DFT's"]], "BEB_cross_section_Å²": {"10 eV": 0.151, "12 eV": 0.814, "15 eV": 2.78, "20 eV": 6.49, "30 eV": 11.2, "50 eV": 14.5, "70 eV": 14.9, "100 eV": 14.1, "200 eV": 11.0, "500 eV": 6.49, "1000 eV": 3.99}, "its_peak": {"eV": 66, "Å²": 14.9}, "BEB_rate_coefficient_for_Maxwellian_electrons_m³_per_s": {"kT = 2 eV": 4.8e-16, "kT = 3 eV": 3.7e-15, "kT = 5 eV": 2.3e-14, "kT = 10 eV": 1.1e-13}, "agreement": "Its first level, at 9.19 eV, is 2% above ωB97M-V's vertical ionisation energy. Its peak is 9% above that on Hartree–Fock's levels, and its rate at kT = 3 eV is 12% above theirs."}, "in_ωB97M-V": {"dipole_moment_D": 1.38, "mean_polarisability_Å³": 13.9}, "atoms_in_ωB97X-D3(BJ)_Å": "Ga 0.000 0.000 0.000; C 1.414 -1.211 0.641; H 1.866 -0.877 1.587; H 0.993 -2.219 0.798; H 2.210 -1.320 -0.114; C -0.614 1.498 1.121; H 0.154 2.292 1.108; H -1.560 1.940 0.778; H -0.727 1.183 2.171; Ge -0.969 -0.342 -2.204; H -2.511 -0.313 -2.172; H -0.543 0.781 -3.175; H -0.561 -1.671 -2.869", "run_times": ["ωB97X-D3(BJ) relaxations of a neutral species, with its vibrations, and its single points in four functionals and with spin–orbit coupling, and its ions at that structure, its Hartree–Fock orbitals and its dipole in small fields, in PySCF (13 atoms): 796 s on 4 vCPUs (Intel Xeon).", "ωB97X-D3(BJ) single points of a neutral and its cation, with the neutral's Hartree–Fock orbitals and G0W0 levels, in PySCF (13 atoms): 118 s on 4 vCPUs (AMD EPYC)."]}